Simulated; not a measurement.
{"compound": "C9H19BN2", "formula": "C9H19BN2", "g_per_mol": 166.1, "smiles": "[BH3-]c1n(C(C)C)cc[n+]1C(C)C", "crystal": "The start is a measured structure (at 200 K, Solovyev et al., 2010, doi:10.1021/ol101014q; COD 1503028). As it's used here, it's in P2_1/c and is made of molecules, with 4 C9H19BN2 in a primitive cell.", "method": "Plane-wave PAW DFT in VASP 6.6.1, at 520 eV, without spin–orbit coupling. rev-vdW-DF2 relaxed the crystal, with its cell and in its starting symmetry unless a mode at Γ proved clearly unstable, and the free molecule. r²SCAN-D4, r²SCAN+rVV10 and, in all but the dearest crystals, PBE0-D4 are single points on those structures. The compound is taken to stay this crystal and to evaporate whole: melting, other crystal forms, the loss of a ligand and decomposition weren't calculated, so a value doesn't show that it can be sublimed. Each molecule is in a cube that keeps it over 9 Å from its images, with a dipole correction. The crystal's k-mesh is 2×2×2 for its energies, in a primitive cell of 10.6×10.5×10.8 Å, and repeats over at least 10.5 Å for its relaxation. PBE0's exact exchange is cut off at 7 Å in both phases. No larger or smaller molecule was tried in the vapour. Every method shares rev-vdW-DF2's harmonic vibrations. The crystal has no thermal expansion or disorder, which overstates the entropy of sublimation and the pressure. The gas is ideal, with one conformer and any mirror image. Above its melting point the real pressure is the liquid's, which is lower. The vibrations come from finite differences, of 0.007 Å in the gas and 0.007 Å in the crystal, in a cell of 124 atoms at one k-point, with Phonopy and no dipole–dipole correction. Imaginary modes count as real, and none as under 8 cm⁻¹. By our own approximation, each group that can turn has a weak further spring, so that its entropy tends to a free rotor's and doesn't grow without limit.", "known_errors": ["In a check against measurements, rev-vdW-DF2 met our marks for enthalpies and temperatures, but missed our mark for changes between like compounds. They're mostly halides, carbonyls, cyclopentadienyls and β-diketonates, with no amide or alkoxide. Some vibrations, single points and gases' shapes were redone after its first scores.", "On 69 measured crystals the enthalpy's mean error was 13% in rev-vdW-DF2, 13% in r²SCAN-D4, 19% in r²SCAN+rVV10 and 11% in PBE0-D4, with biases of +8%, +3%, +17% and +3%. Part of that is the measurements', as two of one compound differ by 13% on average, in the 39 that have several. In rev-vdW-DF2 the change between 92 like pairs was off by 14 kJ/mol (81% of its mean size), with the right sign in 40 of the 53 changes of 10 kJ/mol or more.", "On 29, the kelvins at which a measured pressure is reached were off by 8%, 12%, 8% and 12%, in that order of methods, and the pressures by a mean 1.0, 1.6, 1.0 and 1.7 powers of ten. For the 16 metal-organics, hypothetical packings included, log10 of the calculated pressure over the measured one averaged +1.2, +1.9, +0.1 and +2.4, and 9 M(acac)3's entropies of sublimation were 12 to 20% too high, which r²SCAN+rVV10's high enthalpies offset.", "Hypothetical packings were off by 24% in 25 enthalpies and 15% in 6 temperatures, in rev-vdW-DF2. The worst temperature, ZrBr4's, was off by -44%.", "A second DFT program, our DFT code, repeated 44 early crystals' static energies on the same structures. It differed by a mean 1.5% in r²SCAN+rVV10, but was always lower in rev-vdW-DF2: by 4 to 7% for compounds with carbon, and by up to 18% for halides.", "In small crystals, 680 eV (six tested) or finer grids (five) moved the static energies by 0.6% at most. Another 3 Å on the least vacuum and the mesh's least repeat (eleven) moved them by up to 0.3%, or 2% in SbI3. A larger cell for the vibrations moved six crystals' entropies by up to 1.6%, and their lowest optical modes by up to 7%, but in 39 whose first cell had forces of over 0.04 eV/Å it moved the entropy by up to 6%, and in 17 of those a low mode by 10 to 58%. ", "For a random 30 early molecules of over 35 atoms, a longer search of the gas's shapes, from another seed, gained at most 0.6 kJ/mol (0.3% of the static energy). "], "spin": {"net_unpaired_electrons": "0", "about": "No other spin of the crystal's own molecule was calculated."}, "sublimation": [{"change": "C9H19BN2, crystal → C9H19BN2, gas", "static_energy_kJ_per_mol": {"rev-vdW-DF2": 115.8, "r²SCAN-D4": 106.1, "r²SCAN+rVV10": 116.7, "PBE0-D4": 103.4, "range": "13.3 kJ/mol, 12% of their mean size"}, "enthalpy_at_298_K_kJ_per_mol": {"rev-vdW-DF2": 109.4, "r²SCAN-D4": 99.7, "r²SCAN+rVV10": 110.3, "PBE0-D4": 97.1, "range": "13.2 kJ/mol, 13% of their mean size"}, "entropy_at_298_K_and_1_bar_J_per_mol_K": 240, "zero_point_change_kJ_per_mol": -5.9}], "vapour_pressure_over_the_crystal": {"°C": [25, 50, 100, 150], "log10_Pa": {"r²SCAN-D4": [0.1, 1.4, 3.6, 5.2], "r²SCAN+rVV10": [-1.8, -0.3, 2.1, 3.9], "PBE0-D4": [0.5, 1.8, 3.9, 5.5]}, "K_at_which_it_is_133_Pa_(1_Torr)": {"rev-vdW-DF2": 371, "r²SCAN-D4": 338, "r²SCAN+rVV10": 375, "PBE0-D4": 329, "range": "46 K, 13% of their mean size"}}, "parts_of_the_first_static_energy_kJ_per_mol": {"parting_the_rigid_molecules_in_rev-vdW-DF2": 118.6, "their_relaxing_in_the_gas_in_rev-vdW-DF2": -2.9, "the_D4_term_of_r²SCAN-D4": 49.0, "the_D4_term_of_PBE0-D4": 80.1}, "in_rev-vdW-DF2": {"mean_bonds_Å": {"measured": {"B–C": 1.602}, "relaxed_crystal": {"B–C": 1.598}, "gas": {"B–C": 1.59}}, "crystal": {"density_g_per_cm3": 1.039, "short_contacts_between_molecules_Å": {"B···H": 2.68, "C···H": 2.72, "H···H": 2.21}, "lowest_optical_modes_at_Γ_cm-1": "22 42 45 46 47 49 55 57 62 64 65 69", "space_group": "P2_1/c", "hall_symbol": "-P 2ybc", "cell_Å_and_degrees": [10.55, 10.807, 10.531, 90.0, 117.866, 90.0], "fractional_sites": "N 0.2215 0.2196 0.6740; N 0.4139 0.2363 0.6508; C 0.2852 0.3305 0.7377; C 0.4066 0.3409 0.7234; C 0.3002 0.1600 0.6204; C 0.1192 0.1119 0.8113; C 0.9742 0.2713 0.6223; C 0.5505 0.3272 0.5376; C 0.6683 0.1776 0.7455; C 0.0880 0.1702 0.6673; C 0.5298 0.2137 0.6125; B 0.2608 0.0294 0.5402; H 0.2420 0.3907 0.7908; H 0.4903 0.4107 0.7634; H 0.1486 0.0406 0.4265; H 0.3569 0.9925 0.5159; H 0.2386 0.9547 0.6158; H 0.1987 0.0370 0.8402; H 0.0199 0.0722 0.8041; H 0.1597 0.1820 0.8974; H 0.8709 0.2280 0.5976; H 0.9621 0.3200 0.5253; H 0.9998 0.3395 0.7087; H 0.4489 0.3558 0.4457; H 0.6271 0.3048 0.4976; H 0.5943 0.4057 0.6126; H 0.7111 0.2563 0.8203; H 0.7489 0.1498 0.7124; H 0.6508 0.0989 0.8018; H 0.0516 0.0981 0.5840; H 0.4926 0.1355 0.5372"}, "gas": {"C9H19BN2": {"search": "The learned potential OrbMol-v2 relaxed 24 shaken starts, with any groups turned, and no other isomer tried. DFT relaxed the shape that it has in the crystal's start, and the potential's lowest. They ended within 0.3 kJ/mol.", "dipole_D": 5.77, "symmetry_within_0.3_Å": {"symmetry_number": 1, "is_chiral": true}, "lowest_modes_cm-1": "10 21 70 104 136 161 198 224 228 240 252 256", "structure_Å": "N -0.471 0.706 -0.680; N 0.531 -0.465 0.834; C -0.551 1.429 0.498; C 0.081 0.694 1.452; C 0.189 -0.474 -0.487; C -2.589 0.878 -1.914; C -0.689 2.522 -2.337; C 2.560 -1.012 2.123; C 0.357 -2.212 2.559; C -1.077 1.093 -1.965; C 1.259 -1.543 1.524; B 0.443 -1.581 -1.599; H -1.037 2.394 0.564; H 0.251 0.901 2.502; H 1.016 -1.044 -2.545; H 1.106 -2.508 -1.166; H -0.657 -1.979 -1.982; H -2.819 -0.166 -1.662; H -3.035 1.106 -2.893; H -3.057 1.536 -1.164; H -1.064 2.753 -3.344; H 0.404 2.646 -2.338; H -1.125 3.260 -1.644; H 3.178 -0.531 1.351; H 3.134 -1.843 2.557; H 2.371 -0.281 2.925; H 0.077 -1.513 3.364; H 0.882 -3.061 3.020; H -0.563 -2.588 2.088; H -0.636 0.395 -2.691; H 1.491 -2.262 0.726"}}}, "doubts": ["Some of these results are doubtful; see the notes after them."], "notes_on_the_results": {"doubts": ["Free C9H19BN2 has 1 mode under 15 cm⁻¹ in size. Unless it's only a group's turning, such a mode swings too far in the harmonic model, and each may overstate the pressure two to four times."]}, "run_times": ["r²SCAN single point on a molecule, to choose its spin, in VASP (31 atoms): 45 s on 16 vCPUs (AMD EPYC).", "rev-vdW-DF2 relaxation of a crystal and its cell in VASP (124 atoms): 330 s on 16 vCPUs (AMD EPYC).", "rev-vdW-DF2 force constants of a crystal by finite differences in VASP (124 atoms): 4,608 s on 16 vCPUs (AMD EPYC).", "phonons and free energies from the force constants, in Phonopy (124 atoms): 3 s on 4 vCPUs (AMD EPYC).", "single points on a crystal, up to r²SCAN+rVV10, in VASP (124 atoms): 294 s on 16 vCPUs (AMD EPYC).", "single points on a crystal, up to PBE0, in VASP (124 atoms): 2,844 s on 16 vCPUs (AMD EPYC).", "rev-vdW-DF2 single point on a molecule in its crystal's shape, in VASP (31 atoms): 82 s on 16 vCPUs (AMD EPYC).", "a search of a molecule's shapes, with the learned potential OrbMol-v2 (31 atoms): 67 s on 8 vCPUs (AMD EPYC).", "rev-vdW-DF2 relaxation of a molecule in VASP, 2 runs (31 atoms): 311 to 407 s each on 16 vCPUs (AMD EPYC).", "rev-vdW-DF2 force constants of a molecule by finite differences in VASP, 4 runs (31 atoms): 1,326 to 1,465 s each on 16 vCPUs (AMD EPYC).", "single points on a molecule, up to r²SCAN+rVV10, in VASP (31 atoms): 265 s on 16 vCPUs (AMD EPYC).", "single points on a molecule, up to PBE0, in VASP (31 atoms): 99 s on 16 vCPUs (AMD EPYC)."]}